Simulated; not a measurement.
{"material": "amorphous BLaO₃ on 4H-SiC", "family": "amorphous insulators on GaN and silicon carbide", "design": {"channel": "4H-SiC", "host": "La", "guest": "B", "share": 0.5, "nitrogen": 0}, "what": "one cell of amorphous BLaO₃", "formula": "La21B21O63", "method": "Quenched from the melt with the learned potential PET-MAD, which also gave the vibrations, and relaxed with its cell in r²SCAN (our DFT code). The gap with vibrations is from one snapshot, so its difference from the gap at rest is noisy. A gap is at Γ. It passes over one filled level for every 20 anions, and up to as many empty ones that are spread over fewer than ten atoms. The optical permittivity is from r²SCAN in VASP.", "check_against_measurements": {"summary": "Barriers for holes were compared with 18 photoemission values from three groups, mostly of simple oxides on GaN. A change of insulator within one group's values was 0.63 eV off, against 1.03 eV for predicting no change, but among the metal oxides alone it was hardly better than predicting no change. Barriers for electrons failed the same check (1.6 eV off, no better than no change), and oxynitrides, the interface's own dipole and the other properties are unchecked.", "properties": {"barrier for holes": {"bar": "missed, with an error in a change of 0.63 eV, where 0.5 was allowed and predicting no change gives 1.03", "least_change_taken_as_resolved": "0.65 eV"}}, "failed": {"barrier for electrons": "an error in a change of 1.63 eV, against a bar of 0.50 and 1.60 for predicting no change"}}, "known_limit": "Against 12 measured cases on GaN and SiC, ten of this method's conduction edges were within about 0.8 eV, as often high as low. MgO's was about 3 eV too low, and that of an oxide of Al and Ti 1.5 eV too high. So a change in the barrier for electrons between insulators was no better than predicting none.", "caveats": ["By our own rule, a cell is partly crystallised if its cations' strongest Bragg peak is over half a perfect crystal's. Glassy ones have 0.15 to 0.4 of it, and some lie between.", "The hybrid's gaps of these glasses can miss those of real films by about 2 eV either way. Silica's is 9.9 eV against a measured 8.9 (Afanas'ev and Stesmans, 2000), and MgO's barriers on GaN are 2.3 eV for holes and 0.1 for electrons, against a measured 1.2 and 2.8 (Supardan and colleagues, 2019)."], "quench_ps": 14.4, "partly_crystallised": false, "density_g_cm3": 4.764, "optical_permittivity_zz": 3.345, "gap_ev": {"r2scan": 4.888, "hse06": 5.988, "dielectric_dependent_pbe0": 7.203, "dielectric_dependent_pbe0_with_vibrations": 6.919}, "cations": {"B": {"anions_around": 3.0, "median_bond_angstrom": 1.376}, "La": {"anions_around": 7.762, "median_bond_angstrom": 2.534}}, "largest_force_left_ev_angstrom": 0.05, "structure_from_learned_potential": {"lattice_angstrom": [[11.382, 0.0, 0.0], [0.0, 11.382, 0.0], [0.0, 0.0, 11.382]], "sites_fractional": [["B", 0.9393, 0.5673, 0.6828], ["O", 0.1658, 0.3736, 0.3184], ["B", 0.1036, 0.4094, 0.9835], ["La", 0.2646, 0.1807, 0.6194], ["B", 0.8095, 0.3393, 0.3248], ["La", 0.1089, 0.2433, 0.1791], ["O", 0.3763, 0.0206, 0.584], ["La", 0.0035, 0.0063, 0.9562], ["La", 0.944, 0.9278, 0.2521], ["O", 0.879, 0.5442, 0.7821], ["La", 0.0244, 0.3657, 0.4528], ["O", 0.3519, 0.5218, 0.5096], ["O", 0.9505, 0.6745, 0.6285], ["O", 0.7883, 0.8393, 0.5397], ["O", 0.0558, 0.5771, 0.3998], ["O", 0.424, 0.3961, 0.2659], ["O", 0.7409, 0.9505, 0.2794], ["B", 0.2087, 0.1527, 0.871], ["O", 0.998, 0.3544, 0.0017], ["O", 0.9525, 0.1099, 0.1275], ["La", 0.1411, 0.7223, 0.0183], ["B", 0.5874, 0.7515, 0.7247], ["O", 0.3299, 0.2239, 0.1845], ["B", 0.8367, 0.7773, 0.0397], ["B", 0.2085, 0.8535, 0.7658], ["O", 0.6541, 0.0968, 0.1065], ["La", 0.9749, 0.8826, 0.6321], ["O", 0.1017, 0.8958, 0.1077], ["O", 0.5995, 0.2572, 0.9904], ["O", 0.8067, 0.4248, 0.4097], ["O", 0.5472, 0.5391, 0.0822], ["O", 0.4992, 0.8781, 0.9179], ["La", 0.3806, 0.3135, 0.9846], ["O", 0.8728, 0.9921, 0.7663], ["B", 0.224, 0.5051, 0.8237], ["O", 0.3211, 0.1648, 0.8256], ["La", 0.945, 0.3368, 0.7952], ["La", 0.4993, 0.0033, 0.7436], ["B", 0.3819, 0.8612, 0.9215], ["O", 0.7344, 0.4584, 0.1164], ["O", 0.3196, 0.8446, 0.0213], ["O", 0.1413, 0.0615, 0.3075], ["B", 0.6991, 0.1888, 0.6492], ["B", 0.691, 0.8811, 0.5932], ["O", 0.9159, 0.3104, 0.2731], ["B", 0.091, 0.0648, 0.4181], ["O", 0.9201, 0.7109, 0.9855], ["O", 0.5512, 0.404, 0.8542], ["B", 0.6422, 0.514, 0.1577], ["O", 0.3421, 0.5953, 0.0819], ["O", 0.9244, 0.7177, 0.3169], ["O", 0.6237, 0.1602, 0.7357], ["O", 0.8431, 0.8962, 0.0565], ["La", 0.6189, 0.8912, 0.1273], ["La", 0.7473, 0.5762, 0.93], ["O", 0.4658, 0.9508, 0.2766], ["O", 0.2323, 0.6104, 0.7707], ["O", 0.609, 0.6637, 0.8028], ["La", 0.4151, 0.8488, 0.4656], ["La", 0.1733, 0.6382, 0.5685], ["La", 0.2634, 0.5442, 0.2872], ["O", 0.674, 0.2194, 0.5377], ["O", 0.6689, 0.8434, 0.7116], ["O", 0.1133, 0.4762, 0.8795], ["La", 0.4767, 0.5335, 0.7047], ["B", 0.6362, 0.3368, 0.8997], ["O", 0.2052, 0.3877, 0.5724], ["O", 0.4093, 0.3376, 0.5834], ["O", 0.0906, 0.6432, 0.2053], ["O", 0.1926, 0.1319, 0.99], ["O", 0.1, 0.1613, 0.4904], ["B", 0.0213, 0.6471, 0.3048], ["O", 0.1118, 0.8591, 0.8374], ["B", 0.8444, 0.1058, 0.7818], ["B", 0.4011, 0.2765, 0.2692], ["O", 0.4581, 0.2106, 0.3524], ["B", 0.4508, 0.6062, 0.1193], ["O", 0.2715, 0.7241, 0.4143], ["B", 0.5666, 0.6598, 0.2944], ["O", 0.1958, 0.3964, 0.0555], ["O", 0.1133, 0.1667, 0.7968], ["O", 0.1918, 0.8365, 0.6478], ["La", 0.7776, 0.6365, 0.4626], ["O", 0.4903, 0.75, 0.6544], ["O", 0.0216, 0.9708, 0.452], ["La", 0.3022, 0.0046, 0.1596], ["O", 0.5914, 0.7276, 0.3845], ["O", 0.6291, 0.531, 0.5632], ["O", 0.7112, 0.2765, 0.2929], ["O", 0.8229, 0.1812, 0.6832], ["La", 0.5747, 0.3817, 0.4362], ["O", 0.4762, 0.6825, 0.2151], ["O", 0.7305, 0.7242, 0.0736], ["B", 0.3204, 0.4127, 0.5506], ["O", 0.4606, 0.1042, 0.0226], ["O", 0.3124, 0.4271, 0.8259], ["B", 0.5688, 0.1443, 0.0393], ["O", 0.992, 0.4715, 0.6306], ["O", 0.8623, 0.1566, 0.8886], ["O", 0.6108, 0.9554, 0.5468], ["La", 0.6231, 0.0815, 0.37], ["O", 0.753, 0.3593, 0.89], ["O", 0.3225, 0.8717, 0.8103], ["La", 0.807, 0.2486, 0.0892], ["O", 0.6351, 0.5584, 0.2736]]}, "structure_after_r2scan": {"lattice_angstrom": [[10.815, -0.413, 0.138], [-0.413, 12.005, 0.203], [0.138, 0.203, 11.167]], "sites_fractional": [["B", 0.9139, 0.5756, 0.6921], ["O", 0.134, 0.3834, 0.3479], ["B", 0.1174, 0.4173, 0.026], ["La", 0.28, 0.1593, 0.5902], ["B", 0.7833, 0.3314, 0.3138], ["La", 0.1068, 0.2403, 0.2173], ["O", 0.4085, 0.0203, 0.5627], ["La", 0.0102, 0.0088, 0.9549], ["La", 0.9269, 0.9289, 0.2644], ["O", 0.9175, 0.5598, 0.8122], ["La", 0.9779, 0.3484, 0.4789], ["O", 0.2927, 0.508, 0.5407], ["O", 0.9234, 0.679, 0.6344], ["O", 0.8097, 0.8414, 0.4921], ["O", 0.0207, 0.5883, 0.4083], ["O", 0.4092, 0.3861, 0.2882], ["O", 0.729, 0.0054, 0.2544], ["B", 0.2464, 0.1163, 0.8473], ["O", 0.0069, 0.3552, 0.0301], ["O", 0.9628, 0.1104, 0.1238], ["La", 0.1373, 0.7268, 0.0215], ["B", 0.6091, 0.747, 0.7102], ["O", 0.3327, 0.2169, 0.1939], ["B", 0.822, 0.7775, 0.0481], ["B", 0.21, 0.8547, 0.7631], ["O", 0.6898, 0.0782, 0.9986], ["La", 0.9645, 0.8819, 0.6531], ["O", 0.0997, 0.8982, 0.111], ["O", 0.5962, 0.2509, 0.9759], ["O", 0.786, 0.421, 0.3876], ["O", 0.5253, 0.5412, 0.0846], ["O", 0.5188, 0.8838, 0.9031], ["La", 0.3779, 0.2921, 0.9809], ["O", 0.8773, 0.0242, 0.7549], ["B", 0.2332, 0.5188, 0.8566], ["O", 0.3631, 0.1546, 0.8047], ["La", 0.9801, 0.371, 0.806], ["La", 0.5333, 0.0021, 0.7267], ["B", 0.3937, 0.8679, 0.9146], ["O", 0.7137, 0.4616, 0.1198], ["O", 0.3329, 0.8533, 0.0212], ["O", 0.1335, 0.0466, 0.3036], ["B", 0.7308, 0.2029, 0.6381], ["B", 0.7146, 0.8737, 0.5583], ["O", 0.8946, 0.2878, 0.2832], ["B", 0.0875, 0.0637, 0.4175], ["O", 0.9093, 0.7168, 0.9972], ["O", 0.5679, 0.4103, 0.8551], ["B", 0.6212, 0.5152, 0.1624], ["O", 0.3248, 0.6156, 0.0759], ["O", 0.92, 0.7237, 0.2947], ["O", 0.6514, 0.1672, 0.7274], ["O", 0.8394, 0.8901, 0.0679], ["La", 0.6094, 0.9056, 0.1116], ["La", 0.745, 0.5771, 0.9406], ["O", 0.4564, 0.9506, 0.2799], ["O", 0.2453, 0.6102, 0.7827], ["O", 0.6275, 0.6641, 0.7922], ["La", 0.4206, 0.8384, 0.4631], ["La", 0.1536, 0.646, 0.5788], ["La", 0.2531, 0.5366, 0.2982], ["O", 0.7022, 0.2268, 0.5236], ["O", 0.7061, 0.8304, 0.6813], ["O", 0.1278, 0.505, 0.9368], ["La", 0.4687, 0.5362, 0.7101], ["B", 0.6496, 0.3404, 0.8969], ["O", 0.1532, 0.3586, 0.6301], ["O", 0.3754, 0.3442, 0.604], ["O", 0.0889, 0.6305, 0.2063], ["O", 0.2171, 0.1263, 0.9702], ["O", 0.097, 0.1698, 0.4591], ["B", 0.0103, 0.6489, 0.3003], ["O", 0.1068, 0.8495, 0.8377], ["B", 0.8843, 0.1356, 0.7672], ["B", 0.3852, 0.272, 0.2896], ["O", 0.4181, 0.2099, 0.3894], ["B", 0.4382, 0.617, 0.1148], ["O", 0.271, 0.7066, 0.4202], ["B", 0.5647, 0.6633, 0.2894], ["O", 0.214, 0.3901, 0.091], ["O", 0.1579, 0.079, 0.77], ["O", 0.1937, 0.835, 0.644], ["La", 0.7878, 0.6266, 0.4551], ["O", 0.503, 0.7476, 0.6473], ["O", 0.0275, 0.9748, 0.4773], ["La", 0.2926, 0.0025, 0.1557], ["O", 0.5993, 0.7305, 0.3754], ["O", 0.6133, 0.5265, 0.5573], ["O", 0.6759, 0.2752, 0.2781], ["O", 0.8617, 0.2129, 0.6696], ["La", 0.562, 0.3777, 0.4464], ["O", 0.4718, 0.6872, 0.2104], ["O", 0.7037, 0.729, 0.0723], ["B", 0.2698, 0.4021, 0.5914], ["O", 0.4736, 0.0879, 0.0375], ["O", 0.3056, 0.4318, 0.8487], ["B", 0.5852, 0.1318, 0.9994], ["O", 0.9186, 0.4823, 0.6239], ["O", 0.926, 0.1828, 0.8695], ["O", 0.6327, 0.9487, 0.5297], ["La", 0.5981, 0.0899, 0.3754], ["O", 0.7741, 0.3608, 0.895], ["O", 0.3305, 0.8771, 0.8042], ["La", 0.8142, 0.2329, 0.0835], ["O", 0.6176, 0.5601, 0.278]]}, "run_times": ["r²SCAN and HSE06 on the channel's crystal in our DFT code (8 atoms): 8 s on 16 vCPUs (Intel Xeon).", "melt, quench and vibrations of the glass with PET-MAD, 6 runs (105 atoms): 2,543 to 3,599 s each on 4 vCPUs (AMD EPYC).", "r²SCAN relaxation of the glass in our DFT code, 6 runs (105 atoms): 509 to 1,582 s each on 16 vCPUs (AMD EPYC, Intel Xeon).", "levels of the glass in our DFT code, once with HSE06 and twice with dielectric-dependent PBE0, 6 runs (105 atoms): 310 to 677 s each on 16 vCPUs (AMD EPYC, Intel Xeon).", "melt and quench of the insulator on the channel with PET-MAD, 10 runs (280 atoms): 1,068 to 3,169 s each on 16 vCPUs (AMD EPYC, Intel Xeon).", "r²SCAN relaxation of the stack in our DFT code, 10 runs (376 atoms): 265 to 676 s each on 16 vCPUs (Intel Xeon)."]}